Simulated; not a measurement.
{"formula": "Y3AgGa2", "space_group": "P4/mmm", "property": "plasma frequency and Fermi velocity", "method": {"name": "r²SCAN", "program": "The DFT code and BoltzTraP2 26.3.1", "known_error": "In our tests on 28 metals, its plasma frequencies missed the measured ones by 13% in the median and were mostly too high, most of all in the magnets Fe and FeSn, at 1.7 and 2.6 times the measured."}, "notes": ["BoltzTraP2 interpolated the bands from 156 irreducible k-points. The sums over the Fermi surface are at 300 K, without spin–orbit coupling. The plasma frequency is Drude's, unscreened. All electrons are taken to have one mean free path λ, which isn't calculated. Correlations that make electrons heavier are left out."], "values": {"plasma_frequency_eV": 3.16, "rms_fermi_velocity_1e5_m_per_s": 3.65, "resistivity_times_mean_free_path_1e-16_ohm_m2": 20.2, "lowest_plasma_frequency_eV": 2.69, "highest_plasma_frequency_eV": 3.37, "resistivity_times_mean_free_path_along_best_axis_1e-16_ohm_m2": 18.3, "resistivity_times_mean_free_path_along_worst_axis_1e-16_ohm_m2": 25.5}, "structure": {"cell": {"a": 3.543, "c": 11.057}, "sites": [["Y", "1a", 0, 0, 0], ["Y", "2g", 0, 0, 0.33], ["Ag", "1d", 0.5, 0.5, 0.5], ["Ga", "2h", 0.5, 0.5, 0.169]], "relaxed_in": "r²SCAN", "starting_structure": "a calculated one from the Alexandria database"}, "ground_state": {"method": "r²SCAN", "program": "dft", "energy_above_hull_meV_per_atom": 75, "magnetic_order": "none"}, "notes_on_the_results": {"notes": ["The plasma frequency is 3.37 eV in the ab plane and 2.69 along c, with a root mean square of 3.16. On their own k-mesh, these sums have 0.66 states per eV and atom at the Fermi level.", "The resistivity times λ is 18.3 × 10⁻¹⁶ Ω m² in the ab plane and 25.5 along c, with a harmonic mean of 20.2."]}, "run_times": {"this_property": ["r²SCAN single point with band energies, 2 runs (6 atoms, 324 k-points): 13 s (bands at 156 k-points) and 20 s (bands at 60 k-points) on 4 vCPUs (Intel Xeon).", "r²SCAN single point with band energies (6 atoms, 324 k-points, bands at 320 k-points): 14 s on 16 vCPUs (Intel Xeon).", "BoltzTraP2, band interpolation and Boltzmann transport, 2 runs (6 atoms): 4 s (6 bands, 60 irreducible k-points) and 5 s (7 bands, 156 irreducible k-points) on 4 vCPUs (Intel Xeon).", "Together these used 6.5 vCPU-minutes."]}}